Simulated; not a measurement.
{"formula": "W2MoTe4Se2", "space_group": "P3m1", "property": "Raman spectrum", "method": {"name": "harmonic modes at Γ, from force constants by displacements in r²SCAN+rVV10, and Born charges and Raman tensors by perturbation theory in r²SCAN, with Placzek's formula for a powder's areas at 532 nm and 300 K, off resonance", "program": "The DFT code, with our own scripts for the modes, their symmetries and their areas", "known_error": "In our tests on 40 insulators, half of 110 measured Raman lines were met within 1.4%, and nine in ten within 7%."}, "notes": ["Strongest means of largest area. Widths aren't calculated, and a narrow line may stand taller.", "Only a few kinds of bond are examined in naming a mode's motion, so it may also stretch others.", "Polar modes are given at their transverse frequencies, with only the Raman area that is scattered within about 15 cm⁻¹ of those. Their longitudinal and oblique waves scatter at other frequencies, and are left out of the lines, the total and the shares.", "Stability away from Γ wasn't calculated.", "The values leave out spin–orbit coupling.", "The remaining notes are on the crystal's structure and ground state.", "The ground state's two gaps alone don't show whether spin–orbit coupling has inverted the bands.", "With spin–orbit coupling a gap in r²SCAN+rVV10 is usually too narrow, unless the bands are inverted, so it needn't be nearer the real one than the gap without."], "caution": "Some of these results are doubtful; see the notes after them.", "values": {"lines_allowed_by_symmetry": 16, "strongest_line_cm-1": null, "strongest_line_percent_of_area": null, "strongest_line_efficiency_1e-9_per_cm_per_sr": null, "total_efficiency_1e-9_per_cm_per_sr": null, "lines": [{"frequency_cm-1": 6, "symmetry": "E", "area_percent_of_strongest": null, "kinetic_energy_and_motion": "W 48%, Te 26%, Se 26%"}, {"frequency_cm-1": 20, "symmetry": "E", "area_percent_of_strongest": null, "kinetic_energy_and_motion": "Te 60%, Mo 19%"}, {"frequency_cm-1": 26, "symmetry": "A1", "area_percent_of_strongest": null, "kinetic_energy_and_motion": "W 45%, Te 36%, Se 17%"}, {"frequency_cm-1": 31, "symmetry": "A1", "area_percent_of_strongest": null, "kinetic_energy_and_motion": "Te 49%, W 19%, Mo 18%"}, {"frequency_cm-1": 120, "symmetry": "E", "area_percent_of_strongest": null, "kinetic_energy_and_motion": "Te 100%"}, {"frequency_cm-1": 124, "symmetry": "E", "area_percent_of_strongest": null, "kinetic_energy_and_motion": "Te 100%"}, {"frequency_cm-1": 166, "symmetry": "E", "area_percent_of_strongest": null, "kinetic_energy_and_motion": "Se 100%; stretches W–Se"}, {"frequency_cm-1": 177, "symmetry": "A1", "area_percent_of_strongest": null, "kinetic_energy_and_motion": "Te 100%; stretches Mo–Te"}, {"frequency_cm-1": 183, "symmetry": "A1", "area_percent_of_strongest": null, "kinetic_energy_and_motion": "Te 100%"}, {"frequency_cm-1": 202, "symmetry": "E", "area_percent_of_strongest": null, "kinetic_energy_and_motion": "W 58%, Te 42%"}, {"frequency_cm-1": 233, "symmetry": "E", "area_percent_of_strongest": null, "kinetic_energy_and_motion": "Se 54%, W 46%; stretches W–Se"}, {"frequency_cm-1": 242, "symmetry": "E", "area_percent_of_strongest": null, "kinetic_energy_and_motion": "Mo 73%, Te 27%; stretches Mo–Te"}, {"frequency_cm-1": 248, "symmetry": "A1", "area_percent_of_strongest": null, "kinetic_energy_and_motion": "Se 98%; stretches W–Se"}, {"frequency_cm-1": 250, "symmetry": "A1", "area_percent_of_strongest": null, "kinetic_energy_and_motion": "W 57%, Te 41%"}, {"frequency_cm-1": 292, "symmetry": "A1", "area_percent_of_strongest": null, "kinetic_energy_and_motion": "Se 52%, W 44%; stretches W–Se"}, {"frequency_cm-1": 296, "symmetry": "A1", "area_percent_of_strongest": null, "kinetic_energy_and_motion": "Mo 70%, Te 26%; stretches Mo–Te"}], "optical_modes_by_where_symmetry_allows_them": {"Raman and infrared": "8A1 + 8E"}, "mean_electronic_permittivity": 13.38}, "structure": {"cell": {"a": 3.451, "c": 21.482}, "sites": [["W", "1a", 0, 0, 0], ["W", "1a", 0, 0, 0.3481], ["Mo", "1b", "1/3", "2/3", 0.6654], ["Te", "1a", 0, 0, 0.5803], ["Te", "1a", 0, 0, 0.7505], ["Te", "1b", "1/3", "2/3", 0.0854], ["Te", "1b", "1/3", "2/3", 0.9146], ["Se", "1b", "1/3", "2/3", 0.2729], ["Se", "1b", "1/3", "2/3", 0.4233]], "relaxed_in": "r²SCAN+rVV10", "starting_structure": "a calculated one from the Alexandria database"}, "ground_state": {"method": "r²SCAN+rVV10", "program": "dft", "energy_above_hull_meV_per_atom": 52, "magnetic_order": "none"}, "notes_on_the_results": {"notes": ["In r²SCAN+rVV10 the least direct gap is only 0.48 eV, under our limit of 0.7 eV, below which a response of third order depends strongly on the gap, and may not be converged. So the lines' areas are unsettled, and nothing that rests on them counts as a value.", "Its lines under 50 cm⁻¹ aren't counted among the strongest, in the shares or in the efficiencies. They lie close to the laser's own line, and their areas go nearly as the inverse square of an unsure frequency. As calculated, and in percent of the strongest line above 50 cm⁻¹, those areas are 22 at 6, 9 at 20, 10 at 26 and under 1 at 31 cm⁻¹.", "By the unsettled areas, the line of largest area above 50 cm⁻¹, at 183 cm⁻¹ and of symmetry A1, has an efficiency of 4178 × 10⁻⁹ per cm and steradian, and 48% of the area of all the transverse lines above 50 cm⁻¹. Together, they have 8661 × 10⁻⁹ per cm and steradian.", "The line at 177 cm⁻¹ is 68% as strong as the strongest, so the calculation's error could make them change places.", "In the vibration at 183 cm⁻¹, with the largest move of an atom taken as 0.1 Å, the first-order changes of length include +0.07 Å for W–Te (2.71 Å long).", "For the three strongest lines above 50 cm⁻¹ by the unsettled areas, the sites with at least 15% of the kinetic energy are: Te4 (49%) and Te3 (48%) in the A1 line at 183 cm⁻¹; Te1 (49%) and Te2 (49%) in the A1 line at 177 cm⁻¹; W2 (46%), Se1 (27%) and Se2 (27%) in the E line at 233 cm⁻¹. An element's sites are numbered in the structure's order.", "With a least direct gap of only 0.48 eV in r²SCAN+rVV10, the Raman strengths are rough, and in our test a gap of 1.2 eV gave ZnO the wrong strongest line. They grow fast as a gap narrows, so any error in the gap shows in them, and a laser of 2.33 eV that is near the real gap, or above it, gives other strengths, by resonance.", "The lowest frequency is too near zero to tell whether the crystal would distort, since for such a vibration a real one under 20 cm⁻¹ can't be told from an imaginary one.", "The remaining notes are on the crystal's structure and ground state.", "In a separate calculation of its elastic constants at 0 K, a strain lowered the structure's energy, so it came out mechanically unstable. These values are for it undistorted.", "In r²SCAN+rVV10, a gap as narrow as this crystal's is often half the real one, or less."]}, "run_times": {"this_property": ["r²SCAN+rVV10 finite-difference Γ-point phonons with their ground state (9 atoms, 225 k-points): 1.9 min on 16 vCPUs (AMD EPYC).", "r²SCAN DFPT permittivity and Born charges with their ground state (9 atoms, 225 k-points, further k-points of its own for the field's response): 67 s on 16 vCPUs (AMD EPYC).", "r²SCAN DFPT Raman tensors and χ⁽²⁾ with their ground state (9 atoms, 98 k-points, 972-point k-mesh for the density and further k-points of its own for the field's response): 5.9 min on 16 vCPUs (AMD EPYC).", "Together these used 2.4 vCPU-hours."]}}